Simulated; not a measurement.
{"formula": "LiCrS2", "space_group": "P-3m1", "property": "orbital make-up of the electronic states", "method": {"name": "r²SCAN, with Löwdin's projections of the states", "program": "our DFT code", "known_error": "In our tests on 61 crystals, our DFT code and VASP agreed within 0.05 eV on a centre and 1 point on a share nine times in ten, but another choice of orbitals often changes a share by 10 to 60% of itself, and typically moves a centre by 0.1 eV, or by 0.3 for an early metal's d and 0.7 for a metal's p."}, "notes": ["Our DFT code projects the states on free atoms' orbitals, made orthogonal by Löwdin's method, and our own script averages over energy, so counts and shares are approximate.", "A shell's centre is the mean energy of the middle 80% of its filled states, over all its element's atoms, and its marks are the means around their 10% and 90% points. Its count includes its share of the bonds, so a formally empty shell has one too.", "Energies are from the valence-band top, and states are counted down to −17 eV. A shell may have gaps between its marks, so its centre is a mean and needn't be a level. Weight in a distant band can pull a mark far out, and the centre too.", "The shares of the highest filled and the lowest empty state are means over any states that are degenerate with them. Those within 0.3 eV can differ, since a flatter band nearby can outweigh that state.", "The rest of the states lies in shells that aren't named, such as most elements' outer s, or in no orbital, as between the atoms. Most metals' empty p shells aren't projected on, so their neighbours' counts and shares take in part of that weight.", "The remaining notes are on the crystal's structure and ground state.", "r²SCAN can choose the wrong magnetic order, or give one to a crystal that really has none."], "caution": "The crystal's structure or ground state is in some doubt; see the notes after the results.", "values": {"filled_shells": {"Cr 3d": {"electrons_per_atom": 4.7, "centre_eV": -2.03, "lower_mark_eV": -5.2, "upper_mark_eV": -0.5}, "S 3p": {"electrons_per_atom": 4.9, "centre_eV": -2.78, "lower_mark_eV": -4.6, "upper_mark_eV": -0.7}}, "shares_within_0.3_eV_of_the_valence_band_top_percent": {"S 3p": 72, "Cr 3d": 26, "the rest": 2}, "shares_within_0.3_eV_of_the_conduction_band_bottom_percent": {"Cr 3d": 63, "S 3p": 25, "the rest": 12}, "shares_of_the_highest_filled_state_percent": {"S 3p": 97, "Cr 3d": 1, "the rest": 2}, "shares_of_the_lowest_empty_state_percent": {"Cr 3d": 63, "S 3p": 25, "the rest": 12}}, "structure": {"cell": {"a": 3.479, "c": 6.01}, "sites": [["Li", "1a", 0, 0, 0], ["Cr", "1b", 0, 0, 0.5], ["S", "2d", "1/3", "2/3", 0.2762]], "relaxed_in": "r²SCAN", "starting_structure": "a measured one from the Crystallography Open Database"}, "ground_state": {"method": "r²SCAN", "program": "our DFT code", "energy_above_hull_meV_per_atom": 0, "magnetic_order": "antiferromagnetic"}, "notes_on_the_results": {"notes": ["The remaining notes are on the crystal's structure and ground state.", "In its magnetic order, a distortion strains the crystal by up to 0.5% and shifts atoms by up to 0.03 Å, which is averaged out in the structure that is given.", "Without a U, the gap in r²SCAN of a compound with moments on an open d shell can be several times too narrow."]}, "run_times": {"this_property": ["Our DFT code, r²SCAN single point with density of states (16 atoms, 63 k-points, 784-point k-mesh for the density of states, spin-polarised): 28 s on 16 vCPUs (AMD EPYC)."]}}